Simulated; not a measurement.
{"formula": "BaLaAu4", "space_group": "I-4m2", "property": "Bader charges", "method": {"name": "r²SCAN, with Bader's analysis of the density", "program": "our DFT code", "known_error": "In our tests on over 100 crystals, our DFT code's and VASP's mean charges of an element differed by 0.01 e in the median, and by about 0.3 e at most, in perchlorates, where our DFT code's match a calculation with all the electrons."}, "notes": ["Sites are numbered by element in the order of the structure's list, and are given only where an element's atoms differ by 0.05 e or more.", "A Bader charge is not an oxidation state: in a salt it's usually smaller, and in an alloy it also counts how the atoms share the space.", "Our own script averages the atoms' charges, and gives any maximum of the density on a bond between two like atoms of a non-metal or metalloid to those atoms.", "Electrons between the atoms, as in an electride, count as an atom's unless the density has a maximum there.", "The values leave out spin–orbit coupling."], "structure": {"cell": {"a": 4.265, "c": 17.796}, "sites": [["Ba", "2a", 0, 0, 0], ["La", "2c", 0, 0.5, 0.25], ["Au", "4e", 0, 0, 0.4214], ["Au", "4f", 0, 0.5, 0.6739]], "relaxed_in": "r²SCAN", "starting_structure": "a calculated one from the Alexandria database"}, "values": {"mean_charges_e": {"Ba": 1.35, "La": 1.73, "Au": -0.77}, "charges_of_unlike_sites_e": {"Au1": -0.71, "Au2": -0.83}, "mean_basin_volumes_Å3": {"Ba": 25.3, "La": 23.8, "Au": 28.2}}, "ground_state": {"method": "r²SCAN", "program": "our DFT code", "energy_above_hull_meV_per_atom": 82, "magnetic_order": "none"}, "notes_on_the_results": {"notes": ["The remaining notes are on the crystal's structure and ground state.", "The crystal lies 82 meV per atom above another structure of this formula, one built by analogy with a form of BaCaAu₄, in space group P6/mmm."]}, "run_times": {"this_property": ["Our DFT code, r²SCAN single point with Bader charges (6 atoms, 512 k-points): 36 s on 4 vCPUs (Intel Xeon)."]}}